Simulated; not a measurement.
{"formula": "La2Ni3ZnAs4", "space_group": "P-4m2", "property": "optical response and colour of a metal", "method": {"name": "r²SCAN", "program": "dft", "known_error": "In our tests on 21 metals, its reflectance near 633 nm missed the measured one by 4 percentage points in the median, but by 19 to 28 in copper, TiN and AuAl₂, and in an earlier test by 38 in VN."}, "notes": ["The spectrum is that of independent particles, without local fields or spin–orbit coupling. The free electrons' damping isn't calculated, but taken as 0.1 eV. The transitions between bands are smeared by 0.1 eV, and their lifetimes, which would smooth peaks and dips, are left out.", "A reflectance is a flat surface's at normal incidence, and the colour is that of its mirror reflection in daylight. They and ε are means over polarisations. The film is free-standing and has that mean ε, and the sunlight is AM1.5G. The sphere is far smaller than the wavelength, and a value for a range is a mean over photon energy.", "r²SCAN misplaces the f levels of La, so the transitions from or to them are unreliable.", "The lowest plasmon is taken as the first energy at which ε₁ rises through zero with an ε₂ under 2, or under 5 if that zero is sharp. The strongest peak of energy loss can lie far higher. Over 8 eV ε₁ often grazes zero, so the plasmon can be many eV wide, and another zero could have counted. Its energy hasn't been tested against measurement."], "values": {"unscreened_plasma_energy_of_free_electrons_eV": 2.99, "least_unscreened_plasma_energy_over_polarisations_eV": 2.33, "polarisation_of_plasmon_and_onset": "across c", "lowest_plasmon_eV": 15.99, "interband_onset_eV": null, "reflectance_percent": {"450 nm": 46, "550 nm": 49, "633 nm": 48, "650 nm": 48}, "permittivity_at_633_nm": {"ε1": 5.3, "ε2": 18}, "interband_ε2": {"0.5 eV": 63, "0.75 eV": 39, "1 eV": 21, "1.25 eV": 15, "1.5 eV": 16, "2 eV": 17, "3 eV": 13, "5 eV": 9.0}, "colour_CIELAB": {"L*": 75, "a*": -1, "b*": 2, "C*": 3}, "sunlight_absorbed_by_an_opaque_piece_percent": 48, "daylight_through_a_10_nm_film_percent": 26, "width_of_hyperbolic_range_eV": 0.0, "absorption_of_a_small_sphere_in_water_um2_per_um3": {"400 to 700 nm": 15, "700 to 1350 nm": 6.5}, "mean_interband_ε2_from_800_to_2500_nm": 28}, "structure": {"cell": {"a": 4.286, "c": 9.611}, "sites": [["La", "2g", 0, 0.5, 0.2558], ["Ni", "1a", 0, 0, 0], ["Ni", "2g", 0, 0.5, 0.6096], ["Zn", "1b", 0.5, 0.5, 0], ["As", "1c", 0.5, 0.5, 0.5], ["As", "1d", 0, 0, 0.5], ["As", "2g", 0, 0.5, 0.8614]], "relaxed_in": "r²SCAN", "starting_structure": "a calculated one from the Alexandria database"}, "ground_state": {"method": "r²SCAN", "program": "dft", "energy_above_hull_meV_per_atom": 53, "magnetic_order": "none"}, "notes_on_the_results": {"notes": ["The free electrons' plasma energy is 2.99 eV (3.3 across c and 2.3 along c). The plasmon is given for light polarised across c, where the crystal conducts best. That polarisation's ε₁ first rises through zero at 1.36 eV, but with an ε₂ of 15 that is too damped to count as a plasmon. The lowest zero that is sharp, or has little loss, is the plasmon at 15.99 eV.", "Up to 8 eV, the mean ε₂ of the transitions between bands has a local peak of 18 at 1.8 eV. For light polarised across c, the ε₂ of the transitions between bands is already over 1 at 0.3 eV, the lowest energy that is looked at, so no onset is given. A clear window, in which it stays under 1 just above the plasmon, is looked for only where the plasmon lies under 5 eV.", "The absorption of a small sphere of it in water has no strong, clear peak between 0.5 and 5 eV, but rises to 50 μm² per μm³ by 5 eV. The sphere's plasmon needs ε₁ near −3.5 and a small ε₂.", "From 4.54 eV to 5.64 eV, ε₁ is negative for one polarisation and positive for another, and that is the widest of several such stretches. But to count as hyperbolic it has to be larger in size than ε₂ in both, and no such range is 0.05 eV wide. Within that stretch it comes nearest at 4.84 eV, where ε is −2.1 + 11i across c and 2.0 + 7.6i along c."]}, "run_times": {"this_property": ["r²SCAN single point with independent-particle optics (10 atoms, 384 k-points, 192-point k-mesh for the optics, 167 bands, k·p interpolation between the k-points): 2.0 min on 4 vCPUs (AMD EPYC)."]}}